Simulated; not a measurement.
{"formula": "Dy3CoAlS7", "space_group": "P6_3", "property": "phonon spectrum", "method": {"name": "harmonic phonons by finite displacements in r²SCAN", "program": "Our DFT code for the forces and phonopy 4.13 for the interpolation, with our own scripts for the force constants and sums"}, "notes": ["The force constants are from frozen waves at 8 distinct wavevectors, on a superlattice that is at least 12 Å across.", "Its magnetic state has less symmetry than its space group, as has any distortion that comes with it, which can split modes, and where it makes two kinds of one named point, the softer is listed.", "The LO–TO splitting is from Born charges and ε∞ found by perturbation theory in our DFT code with PBEsol+U, on the crystal as relaxed in PBEsol+U, with a U of 3.32 eV on Co, so the longitudinal modes and the highest frequency are less sure than the rest.", "The optical frequencies at Γ are without the shift of the longitudinal modes.", "The zone's boundary is listed only where a wave doubles the cell.", "The dispersion's lines are in the reciprocal axes of the conventional cell, and run from Γ up to the wave that doubles the primitive cell. A point with * is interpolated, which is least sure for the lowest branches, and can make a real mode imaginary. At ζ = 0 the longitudinal modes have their shift for that direction. The moments make some equivalent directions unlike. Each line is only one of those, and its indices don't say which.", "A negative frequency is an imaginary one.", "Our tests of these vibrations against measurement had no crystal with a partly filled 4f shell in the core.", "The remaining notes are on the crystal's structure and ground state.", "Dy is calculated as trivalent, with its 4f electrons held in the core, so their moment and levels are left out. Its PAW file is pslibrary's, regenerated with an added f projector that was set by agreement with VASP.", "r²SCAN can choose the wrong magnetic order, or give one to a crystal that really has none."], "caution": "Some of these results are doubtful; see the notes after them.", "structure": {"cell": {"a": 9.568, "c": 6.14}, "sites": [["Dy", "6c", 0.1558, 0.3776, 0], ["Co", "2a", 0, 0, 0.3279], ["Al", "2b", "1/3", "2/3", 0.4256], ["S", "2b", "1/3", "2/3", 0.7885], ["S", "6c", 0.0902, 0.5683, 0.2709], ["S", "6c", 0.1026, 0.2358, 0.5924]], "relaxed_in": "r²SCAN", "starting_structure": "a calculated one from the Materials Project"}, "values": {"has_imaginary_modes": null, "most_imaginary_frequency_cm-1": null, "most_imaginary_at": null, "highest_frequency_cm-1": null, "optical_frequencies_at_gamma_cm-1": null, "highest_longitudinal_frequency_at_gamma_cm-1": null, "frequencies_at_zone_boundary_cm-1": null, "dispersion_cm-1": null, "density_of_states": null, "mean_frequency_cm-1": null, "zero_point_energy_meV_per_atom": null, "vibrational_entropy_J_per_K_mol_atoms": null, "isochoric_heat_capacity_J_per_K_mol_atoms": null}, "ground_state": {"method": "r²SCAN", "program": "our DFT code", "energy_above_hull_meV_per_atom": 27, "magnetic_order_without_4f_moments": "antiferromagnetic", "kind_of_order_is_decided_in_this_method": false}, "notes_on_the_results": {"notes": ["Harmonic force constants are symmetric, but those from this crystal's frozen waves depart from that by up to 1.2 eV/Å², where under 0.01 is usual. So the waves' forces are unsound, perhaps because the electrons didn't keep one state as the atoms moved, and they don't show whether the crystal would distort. None of the spectrum's numbers counts as a value.", "There are imaginary modes at 4 of the 8 wavevectors that were calculated. The lowest calculated mode is 370i cm⁻¹ at Γ. It has 42% of its kinetic energy on S, 42% on Co and 14% on Dy. Co moves furthest.", "The sums over the modes don't count as values, since they need every mode to be real. With every imaginary mode, which is 1.9% of all, taken as a real one of the same size, the sums over the zone give a mean frequency of 210 cm⁻¹, a zero-point energy of 39.0 meV per atom, and at 298 K an entropy of 30.2 and a heat capacity of 22.5 J/(K·mol of atoms). The lowest gap in the spectrum runs from 321 to 366 cm⁻¹.", "In a magnet with a gap, an imaginary mode of over half the spectrum's highest frequency may mean that the electrons' calculated state is itself unstable, or nearly so, to another order of charges or orbitals. Its size may then be far off, and it needn't show that the real crystal distorts.", "The forces are those of its calculated antiferromagnetic order at 0 K.", "The remaining notes are on the crystal's structure and ground state.", "In its magnetic order, a distortion shifts atoms by up to 0.02 Å, which is averaged out in the structure that is given.", "Without a U, the gap in r²SCAN of a compound with moments on an open d shell can be several times too narrow."], "on_the_method": {"known_error": "This calculation's forces are unsound, so the errors that the method had in our tests don't apply to it."}}, "run_times": {"this_property": ["Our DFT code, r²SCAN single point, 325 runs (spin-polarised): from 4.4 min (48 atoms, 64 k-points) to 26 min (96 atoms, 32 k-points) on 16 vCPUs (AMD EPYC), summing to 71 h.", "Our DFT code, PBEsol+U single point, 4 runs (48 atoms, spin-polarised): from 3.0 min (48 k-points) to 6.9 min (12 k-points) on 16 vCPUs (AMD EPYC), summing to 19 min.", "Our DFT code, PBEsol+U search for the lowest filling of the orbitals (48 atoms, 4 k-points, spin-polarised, light settings): 3.2 min on 16 vCPUs (AMD EPYC).", "Our DFT code, PBEsol+U relaxation, 2 runs (48 atoms, spin-polarised): 3.8 min (24 k-points, 2 steps) and 7.1 min (12 k-points, 9 steps) on 16 vCPUs (AMD EPYC).", "Our DFT code, PBEsol+U single point with band energies, 2 runs (48 atoms, 48 k-points, spin-polarised): 4.1 min (bands at 26 k-points) and 9.1 min (bands at 56 k-points) on 16 vCPUs (AMD EPYC).", "Our DFT code, PBEsol+U DFPT permittivity and Born charges with their ground state (48 atoms, 30 k-points, 288-point k-mesh for the field's response in a reduced basis, spin-polarised): 20 min on 32 vCPUs (AMD EPYC).", "phonopy, phonon spectrum and thermal properties from given force constants (24 atoms): 16 s on 4 vCPUs (Intel Xeon).", "phonopy, phonon density of states from given force constants (24 atoms): 4 s on 4 vCPUs (Intel Xeon).", "phonopy, phonon dispersion from given force constants (24 atoms): 2 s on 4 vCPUs (Intel Xeon).", "Together these used 1162 vCPU-hours."]}}